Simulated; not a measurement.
{"formula": "CeGa", "space_group": "Cmcm", "property": "magnetic moments under pressure", "method": {"name": "r²SCAN, from cells of slightly less and more volume with the shape and atoms relaxed, at 0 K", "program": "dft", "known_error": "In our tests of r²SCAN on three strongly magnetic metals, the net moment's fall with pressure was within 12% of the measured one in two of them, but three times too small in YFe₂, and in 29 crystals whose d ln m/d ln V was 1 or more, another meta-GGA found no magnetic order in half, and typically differed by a factor of two in the rest."}, "notes": ["The remaining notes are on the crystal's structure and ground state.", "r²SCAN leaves the 4f electron of trivalent Ce at the Fermi level, which can make an insulator a metal. A partly filled 4f shell has several states in r²SCAN, and a calculation can end in one that is up to 0.1 eV per atom above the lowest.", "r²SCAN can give a metal moments that are too large, or that the real one lacks, and can choose the wrong order."], "caution": "The crystal's structure or ground state is in some doubt; see the notes after the results.", "structure": {"cell": {"a": 4.478, "b": 11.274, "c": 4.176}, "sites": [["Ce", "4c", 0, 0.1423, 0.25], ["Ga", "4c", 0, 0.4319, 0.25]], "relaxed_in": "r²SCAN", "starting_structure": "a calculated one from the Materials Project"}, "values": {"log_moment_slope_with_log_volume": 0.57, "hydrostatic_bulk_modulus_GPa": 46.4}, "ground_state": {"method": "r²SCAN", "program": "dft", "energy_above_hull_meV_per_atom": 0, "magnetic_order": "ferromagnetic", "kind_of_order_is_decided_in_this_method": false}, "notes_on_the_results": {"notes": ["With 2% less and more volume (steps of 0.02 in ln V), and the shape and atoms relaxed, in the same magnetic order, the pressure changes by +0.96 and −0.90 GPa, which is a bulk modulus of 46.4 GPa. Each 1% of volume changes a by 0.35%, b by 0.32% and c by 0.33%.", "The integral of the spin density's size, which is 0.67 μB per atom, changes by −1.23% when squeezed and by +1.05% when stretched, so d ln m/d ln V is 0.57. The net moment changes by −0.017 and +0.015 μB per formula unit.", "The remaining notes are on the crystal's structure and ground state.", "Learned potentials relaxed some other structures of this formula and put them higher, and DFT didn't calculate them, so one may still be lower.", "The magnetic order is undecided, since the lowest states are too close to rank with confidence."]}, "run_times": {"this_property": ["r²SCAN relaxation in a fixed cell, 6 runs (4 atoms, 2,048 k-points, spin-polarised): from 72 s (1 step) to 3.8 min (3 steps) on 16 vCPUs (AMD EPYC), summing to 13 min."]}}